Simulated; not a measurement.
{"formula": "CaIn2", "space_group": "P6_3/mmc", "property": "electric field gradients and quadrupole couplings", "method": {"name": "r²SCAN", "program": "dft", "known_error": "In our tests on 74 crystals, 83 quadrupole couplings of various elements lay typically 10% from the measured ones, and within 25% four times in five, though small ones can be far off."}, "notes": ["The gradients are for atoms at rest. Vzz is the tensor's principal value of largest size. A coupling is the size of eQVzz/h, for the isotope's tabulated quadrupole moment Q (Stone, IAEA, INDC(NDS)-0833, 2021).", "Spin–orbit coupling is left out, which can move the gradients at and beside In. In our tests it moved some heavy elements' by next to nothing, and Bi's in Bi₂Se₃ by over half."], "caution": "Some of these results are doubtful; see the notes after them.", "values": {"sites": {"Ca": {"Vzz_1e21_V_per_m2": 0.01}, "In": {"Vzz_1e21_V_per_m2": 4.6, "asymmetry": 0.0, "Vzz_axis": "along c (towards a neighbouring In)", "isotope": "115In", "quadrupole_coupling_size_MHz": 85.9, "highest_NQR_line_MHz": 14.3}}}, "structure": {"cell": {"a": 4.899, "c": 7.802}, "sites": [["Ca", "2b", 0, 0, 0.25], ["In", "4f", "1/3", "2/3", 0.0497]], "relaxed_in": "r²SCAN", "starting_structure": "a calculated one from the Materials Project"}, "ground_state": {"method": "r²SCAN", "program": "dft", "energy_above_hull_meV_per_atom": 0, "magnetic_order": "none"}, "notes_on_the_results": {"notes": ["By Löwdin's projections, In's p orbital along the axis of Vzz holds 0.73 electrons, and the two across it 0.80 each on average. These counts move charge from anions to cations, so they compare only between sites with like neighbours, and to about 0.03 electron. So small an imbalance says little about the gradient.", "At Ca, a coarser mesh of k-points may change the gradient by up to a quarter, or by 0.04 × 10²¹ V/m² where it is small.", "At Ca the asymmetry comes out as 0.00, and 43Ca's coupling and highest NQR line as 0.0051 and 0.0011 MHz. Only Vzz is given as a value, and it shows only that the gradient is near zero, since in a metal so small a one may be mostly the k-mesh's noise.", "The remaining notes are on the crystal's structure and ground state.", "Learned potentials relaxed some other structures of this formula and put them higher, and DFT didn't calculate them, so one may still be lower."]}, "run_times": {"this_property": ["r²SCAN single point with electric field gradients (6 atoms, 3,179 k-points): 6 s on 16 vCPUs (Intel Xeon).", "r²SCAN single point with electric field gradients (6 atoms, 1,352 k-points): 11 s on 4 vCPUs (Intel Xeon).", "r²SCAN single point (6 atoms, 700 k-points): 7 s on 4 vCPUs (AMD EPYC).", "Together these used 2.8 vCPU-minutes."]}}